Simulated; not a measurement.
{"formula": "Mn2Ge3O8", "space_group": "C2/m", "property": "lattice thermal conductivity", "of": {"temperature_K": 600}, "method": {"name": "the phonons' Boltzmann equation with three-phonon, four-phonon and isotope scattering but none by spins, and wave-like tunnelling between branches, on forces from r²SCAN+U", "program": "The DFT code, phono3py 4.13 and FourPhonon 1.3, with our own scripts for the force constants", "known_error": "In our test of r²SCAN near 300 K on 44 crystals that are bonded in three dimensions, it lay typically 13% above single crystals' measured values and 50% above polycrystals', and one in ten was off by a factor of 2. None of those was a metal or a magnet, or held hydrogen."}, "notes": ["The crystal is taken as perfectly ordered, and any mixing of its elements on one kind of site, as in a solid solution, would usually lower the conductivity, and greatly if their masses differ widely.", "The conductivity is a mean over directions, for the perfect lattice as it is at 0 K, whether or not that survives to this temperature.", "The force constants were fitted to the forces in 54 randomly displaced supercells, with Born charges found by perturbation theory with PBEsol+U, on the crystal as relaxed in that, with a U of 3.9 eV on Mn.", "The forces are those of the antiferromagnetic state that was calculated, at 0 K. Heat that the spins carry is left out, and so is their scattering of phonons. That scattering would lower the lattice's part, above all where the spins are disordered. In our test at 300 K, MnF₂, MnO and MnTe, and NiO and Fe₂O₃ with a U, came out at 0.7 to 1.4 times their measured conductivities, but Cr₂O₃ at 3.4 times.", "The strongest bonds set the cubic forces' share, which says little of a loosely held atom.", "The carriers' medians are weighted by the heat that each mode carries, and that of the free path needn't be the product of the other two. These medians follow whichever modes still carry the heat, so more scattering can raise them.", "Branches are counted from the lowest at each wavevector.", "The phonons' mesh has 630 wavevectors, and a listed mode's share of the heat is that of all its equivalent wavevectors together. The modes nearest Γ also stand for the longer waves that the mesh misses, so their shares, and those of the lowest frequencies, depend on the mesh.", "Tunnelling between branches is in the conductivity, and is left out of the shares of the heat and of the medians.", "An element's sites are numbered in the order in which the structure lists them.", "The heat capacity and the diffusivity too are the vibrations' alone.", "Wavevectors q are in the reciprocal axes of the conventional cell.", "The remaining notes are on the crystal's structure and ground state.", "In our tests on oxides of divalent Mn or Ni, the gap in r²SCAN with a U was mostly too narrow, by up to 1.8 eV.", "r²SCAN+U can choose the wrong magnetic order, or give one to a crystal that really has none."], "structure": {"cell": {"a": 10.498, "b": 5.771, "c": 4.881, "beta": 109.36}, "sites": [["Mn", "4i", 0.2809, 0, 0.8461], ["Ge", "2a", 0, 0, 0], ["Ge", "4h", 0, 0.2629, 0.5], ["O", "4i", 0.1007, 0, 0.4046], ["O", "4i", 0.3935, 0, 0.5618], ["O", "8j", 0.1067, 0.2236, 0.8926]], "relaxed_in": "r²SCAN+U (U = 1.7 eV on Mn)", "starting_structure": "a calculated one from the Alexandria database"}, "values": {"conductivity_W_per_m_K": 5.3, "conductivity_by_axis_W_per_m_K": {"a": 4.6, "b": 5.4, "c": 6.5}, "principal_conductivities_W_per_m_K": [4.1, 5.4, 6.5], "isotopically_pure_conductivity_W_per_m_K": 5.4, "conductivity_in_100_nm_grains_W_per_m_K": 4.1, "conductivity_by_axis_within_one_100_nm_grain_W_per_m_K": {"a": 3.3, "b": 4.5, "c": 4.9}, "frequency_below_which_heat_is_carried_in_100_nm_grains_cm-1": {"50%": 90, "90%": 276}, "percent_of_heat_by_the_lowest_three_branches_in_100_nm_grains": 77, "lattice_thermal_diffusivity_mm2_per_s": 1.5, "isochoric_heat_capacity_MJ_per_m3_K": 3.53, "heat_carriers": {"median_free_path_nm": 20, "median_speed_km_per_s": 4.0, "median_lifetime_ps": 4.7, "percent_of_heat_capacity_that_carries_half_the_heat": 0.66}, "frequency_below_which_heat_is_carried_cm-1": {"50%": 79, "90%": 216}, "percent_of_heat_by_frequency_cm-1": {"0 to 50": 22, "50 to 100": 46, "100 to 150": 16, "150 to 200": 4, "200 to 250": 2, "250 to 300": 2, "300 to 350": 1, "350 to 400": 1, "over 400": 4}, "percent_of_heat_by_branch": {"1": 21, "2": 34, "3": 29, "4": 2, "5": 1, "6": 1, "7 to 39": 13}, "modes_that_carry_the_most_heat": [{"branch": 3, "at": "q = (0, 0, 1/9)", "equivalent_wavevectors": 2, "frequency_cm-1": 59, "speed_km_per_s": 7.6, "lifetime_ps": 18, "percent_of_heat": 3.8}, {"branch": 3, "at": "q = (1/5, 0, 0)", "equivalent_wavevectors": 2, "frequency_cm-1": 47, "speed_km_per_s": 6.9, "lifetime_ps": 24, "percent_of_heat": 3.5}, {"branch": 2, "at": "q = (1/5, 0, −1/9)", "equivalent_wavevectors": 2, "frequency_cm-1": 32, "speed_km_per_s": 4.0, "lifetime_ps": 48, "percent_of_heat": 2.8}, {"branch": 3, "at": "q = (1/5, 1/7, −1/9)", "equivalent_wavevectors": 4, "frequency_cm-1": 86, "speed_km_per_s": 7.1, "lifetime_ps": 8.3, "percent_of_heat": 2.7}, {"branch": 2, "at": "q = (1/5, 1/7, 0)", "equivalent_wavevectors": 4, "frequency_cm-1": 45, "speed_km_per_s": 4.8, "lifetime_ps": 17, "percent_of_heat": 2.5}, {"branch": 3, "at": "q = (0, 1/7, 0)", "equivalent_wavevectors": 2, "frequency_cm-1": 63, "speed_km_per_s": 7.4, "lifetime_ps": 10, "percent_of_heat": 2.4}, {"branch": 3, "at": "q = (0, 1/7, 1/9)", "equivalent_wavevectors": 4, "frequency_cm-1": 86, "speed_km_per_s": 7.2, "lifetime_ps": 6.3, "percent_of_heat": 2.1}, {"branch": 1, "at": "q = (1/5, 0, −1/9)", "equivalent_wavevectors": 2, "frequency_cm-1": 31, "speed_km_per_s": 5.1, "lifetime_ps": 22, "percent_of_heat": 2.1}], "heat_capacity_weighted_anharmonic_linewidth_percent_of_frequency": 3.8, "cubic_forces_at_classical_thermal_displacements_percent_of_harmonic": 18, "four_phonon_percent_of_heat_carrying_phonons_scattering": 8, "tunnelling_percent_of_conductivity": 13}, "ground_state": {"method": "r²SCAN+U", "program": "dft", "energy_above_hull_meV_per_atom": 4, "magnetic_order": "antiferromagnetic"}, "notes_on_the_results": {"notes": ["The direction of the lowest principal value lies 8° from the normal to b and c.", "The conductivity would be 8% higher without four-phonon scattering, and unchanged in the relaxation-time approximation.", "Our own correction for the longest sound waves, which phono3py's mesh samples poorly, gives 13% of the conductivity.", "The grains' walls are taken to scatter every phonon. The conductivity in grains includes 0.67 W/(m K) of tunnelling, which was calculated again with the walls' scattering added to the modes' widths. The values by axis within one grain include tunnelling.", "Tunnelling isn't calculated again for the mean values without four-phonon scattering and with one isotope of each element, but is held at 0.67 W/(m K).", "By the fitted force constants, the lowest optical mode at Γ is 154 cm⁻¹, with 63% of its kinetic energy on Ge (63% on Ge2) and 30% on Mn; and the lowest mode of the waves that double the cell, at the zone-boundary point q = (1, 0, 0), is 52 cm⁻¹, moving the atoms mostly along c, with 58% of its kinetic energy on Ge (41% on Ge2 and 18% on Ge1), 30% on O (14% on O3) and 12% on Mn. A mode can be low because its atoms are heavy, so these shares needn't show which atom is held most loosely.", "A separate calculation of its harmonic spectrum, by frozen waves, found no imaginary mode at its own wavevectors."]}, "run_times": {"this_property": ["Drawing of randomly displaced supercells: 3 s on 4 vCPUs (Intel Xeon).", "r²SCAN+U single point, 58 runs (spin-polarised): from 15 s (78 atoms, 3 k-points) to 88 s (130 atoms, 2×2×2 k-mesh) on 16 vCPUs (AMD EPYC), summing to 36 min.", "PBEsol+U single point (26 atoms, 32 k-points, spin-polarised): 25 s on 4 vCPUs (AMD EPYC).", "PBEsol+U single point (26 atoms, 160 k-points, spin-polarised): 15 s on 16 vCPUs (AMD EPYC).", "PBEsol+U relaxation (26 atoms, 32 k-points, spin-polarised, 6 steps): 14 s on 16 vCPUs (AMD EPYC).", "PBEsol+U single point with band energies, 2 runs (26 atoms, 160 k-points, spin-polarised): 18 s (bands at 22 k-points) and 30 s (bands at 77 k-points) on 16 vCPUs (AMD EPYC).", "PBEsol+U DFPT permittivity and Born charges with their ground state (26 atoms, 64 k-points, further k-points of its own for the field's response, spin-polarised): 42 s on 16 vCPUs (AMD EPYC).", "phono3py and FourPhonon, phonon Boltzmann transport with three-phonon scattering and randomly sampled four-phonon processes, after a fit of force constants to given forces (13 atoms, 630 three-phonon q-points): 7.5 min on 16 vCPUs (AMD EPYC).", "Together these used 12 vCPU-hours."]}}